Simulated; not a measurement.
{"formula": "CsTl2UCl6", "space_group": "R3", "property": "magnetic ground state among collinear orders", "method": {"name": "r²SCAN+U (U = 1 eV on uranium)", "program": "dft", "known_error": "On oxides and halides of Ce and uranium we have tested it on only two measured magnets, which are too few to give its error."}, "notes": ["The moments are spins alone, and a site's is that within a sphere whose radius is about 0.4 of its atom's shortest bond.", "The values with spin–orbit coupling rest on a further run, with no atom moved and the spins started along c. All the others leave it out. A small change in an actinide's spin doesn't show that the coupling matters little.", "The moments on uranium are the spins alone, without the orbital moment, which opposes the spin and is usually as large or larger. The real moments on uranium, and their order, may be quite different, or they may vanish.", "In our tests on UO₂, CeO₂ and CeF₃, the gap in r²SCAN+U was about 1 to 3 eV too narrow (against the measured gaps in Chen and Kaltsoyannis, J. Phys. Chem. C 126, 11426, 2022; Lukens et al., Chemical Science, 2023; and Itoh et al., Journal of Luminescence, 2009).", "With spin–orbit coupling a gap in r²SCAN+U is usually too narrow, so it needn't be nearer the real one than the gap without."], "caution": "Some of these results are doubtful; see the notes after them.", "structure": {"cell": {"a": 8.047, "c": 20.438}, "sites": [["Cs", "3a", 0, 0, 0], ["Tl", "3a", 0, 0, 0.2083], ["Tl", "3a", 0, 0, 0.7233], ["U", "3a", 0, 0, 0.5165], ["Cl", "9b", 0.0544, 0.3552, 0.114], ["Cl", "9b", 0.0844, 0.6944, 0.2719]], "relaxed_in": "r²SCAN+U (U = 1 eV on uranium)", "starting_structure": "a calculated one from the Alexandria database"}, "values": {"magnetic_order": "ferromagnetic", "kind_of_order_is_decided_in_this_method": false, "net_moment_μB_per_formula_unit": 3.0, "magnetisation_T": 0.092, "site_moments_μB": {"U": 2.72}, "with_spin_orbit": {"sizes_of_spin_moments_μB": {"U": 2.61}, "net_spin_moment_μB_per_formula_unit": 2.9}, "without_it_on_the_same_k_points": {"sizes_of_spin_moments_μB": {"U": 2.72}, "net_spin_moment_μB_per_formula_unit": 3.0}}, "ground_state": {"method": "r²SCAN+U", "program": "dft", "energy_above_hull_meV_per_atom": 43}, "notes_on_the_results": {"notes": ["The magnetic order is undecided, since the lowest states are too close to rank with confidence. One of them has opposed spins and no net moment, and the values are for another. The spins lie 8.0 Å or more apart and hardly couple, so they would be paramagnetic at all but the lowest temperatures.", "This is the lowest state found from five collinear starts. With the full k-points, and relaxed only where that promised a gain, the best other state, in which the share of U–U pairs that are opposed is 2/3 at 8.05 Å and 1/3 at 8.25 Å, lies within 0.1 meV per U of it.", "The electrons with a U may settle in several states, and this is the lowest that a search found in this cell."]}}